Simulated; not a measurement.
{"formula": "BaReO4Cl", "space_group": "Pmn2_1", "property": "Bader charges", "method": {"name": "r²SCAN, with Bader's analysis of the density", "program": "our DFT code", "known_error": "In our tests on over 100 crystals, our DFT code's and VASP's mean charges of an element differed by 0.01 e in the median, and by about 0.3 e at most, in perchlorates, where our DFT code's match a calculation with all the electrons."}, "notes": ["Sites are numbered by element in the order of the structure's list, and are given only where an element's atoms differ by 0.05 e or more.", "A Bader charge is not an oxidation state: in a salt it's usually smaller, and in an alloy it also counts how the atoms share the space.", "Our own script averages the atoms' charges, and gives any maximum of the density on a bond between two like atoms of a non-metal or metalloid to those atoms.", "The values leave out spin–orbit coupling.", "The remaining notes are on the crystal's structure and ground state.", "The gap in r²SCAN is typically 20 to 30% too narrow, by our tests."], "values": {"mean_charges_e": {"Ba": 1.69, "Re": 2.96, "O": -0.96, "Cl": -0.8}, "charges_of_unlike_sites_e": {"O1": -0.95, "O2": -0.92, "O3": -0.99}, "mean_basin_volumes_Å3": {"Ba": 24.4, "Re": 11.1, "O": 15.9, "Cl": 31.2}}, "structure": {"cell": {"a": 5.784, "b": 9.805, "c": 4.601}, "sites": [["Ba", "2a", 0, 0.1841, 0], ["Re", "2a", 0, 0.6319, 0.092], ["O", "2a", 0, 0.4648, 0.9734], ["O", "2a", 0, 0.6318, 0.465], ["O", "4b", 0.2487, 0.7178, 0.9855], ["Cl", "2a", 0, 0.961, 0.4939]], "relaxed_in": "r²SCAN", "starting_structure": "a calculated one, made by putting other elements into a structure from the Materials Project or the Crystallography Open Database and relaxing it with the learned potential PET-OMat"}, "ground_state": {"method": "r²SCAN", "program": "our DFT code", "energy_above_hull_meV_per_atom": 0, "magnetic_order": "none"}, "run_times": {"this_property": ["Our DFT code, r²SCAN single point with Bader charges (14 atoms, 144 k-points): 45 s on 4 vCPUs (Intel Xeon)."]}}